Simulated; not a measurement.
{"formula": "VWCoIr", "space_group": "Pmmm", "property": "electric field gradients and quadrupole couplings", "method": {"name": "r²SCAN", "program": "dft", "known_error": "These runs use the DFT code's usual PAW data, as the ground state did."}, "notes": ["The gradients are for atoms at rest. Vzz is the tensor's principal value of largest size. A coupling is the size of eQVzz/h, for the isotope's tabulated quadrupole moment Q (Stone, IAEA, INDC(NDS)-0833, 2021).", "Spin–orbit coupling is left out, which can move the gradients at and beside W and Ir. In our tests it moved some heavy elements' by next to nothing, and Bi's in Bi₂Se₃ by over half.", "We haven't compared a gradient at W with measurement, so the known error doesn't cover it.", "The gradients are those of the magnetic state, whose order, uneven filling of the orbitals or slight distortion can give a site a gradient or an asymmetry that the structure's symmetry forbids. Where it makes a site's atoms differ, the largest is given. An NQR line leaves out the hyperfine field of that order, which would split it.", "The remaining notes are on the crystal's structure and ground state.", "r²SCAN puts the magnetic metals Cr, Fe and Co too low in energy beside many of their compounds, so one that has been made can seem unstable, most of all where that element is among its competing phases.", "r²SCAN can give a metal moments that are too large, or that the real one lacks, and can choose the wrong order."], "caution": "Some of these results are doubtful; see the notes after them.", "values": {"sites": {"V": {"Vzz_1e21_V_per_m2": 2.6, "asymmetry": 0.98, "isotope": "51V", "quadrupole_coupling_size_MHz": 3.27, "highest_NQR_line_MHz": 0.628}, "W": {"Vzz_1e21_V_per_m2": -6.3, "asymmetry": 0.46}, "Co": {"Vzz_1e21_V_per_m2": 2.56, "asymmetry": 0.34, "isotope": "59Co", "quadrupole_coupling_size_MHz": 26.0, "highest_NQR_line_MHz": 5.5}, "Ir": {"Vzz_1e21_V_per_m2": 6.11, "asymmetry": 0.18, "Vzz_axis": "along a", "isotope": "191Ir", "quadrupole_coupling_size_MHz": 121, "highest_NQR_line_MHz": 60.6}}}, "structure": {"cell": {"a": 3.716, "b": 3.739, "c": 3.844}, "sites": [["V", "1a", 0, 0, 0], ["W", "1d", 0.5, 0, 0.5], ["Co", "1g", 0, 0.5, 0.5], ["Ir", "1f", 0.5, 0.5, 0]], "relaxed_in": "r²SCAN", "starting_structure": "a calculated one from the Alexandria database"}, "ground_state": {"method": "r²SCAN", "program": "dft", "energy_above_hull_meV_per_atom": 117, "magnetic_order": "antiferromagnetic"}, "notes_on_the_results": {"notes": ["At Ir, a coarser mesh of k-points changes the gradient by 6%.", "By Löwdin's projections in the DFT code, Ir's d orbitals hold 7.92 electrons, and dxy + dx²−y² − (dxz + dyz)/2 − dz² is −0.07, with z along the axis of Vzz. These counts move charge from anions to cations, so they compare only between sites with like neighbours, and to about 0.03 electron. A positive imbalance makes Vzz more positive, but uneven p orbitals, which aren't counted, often outweigh it.", "The gradient at Ir is less sure than the known error says.", "At V, W and Co, a coarser mesh of k-points may change the gradient by up to a quarter, or by 0.04 × 10²¹ V/m² where it is small.", "Where the asymmetry is near 1, Vzz's sign and axis say little."]}, "run_times": {"this_property": ["r²SCAN single point with electric field gradients, 3 runs (8 atoms, 3,600 k-points, spin-polarised): 83 s to 4.9 min each on 16 vCPUs (Intel Xeon), summing to 7.7 min.", "r²SCAN search for the lowest filling of the orbitals with electric field gradients (8 atoms, 3,600 k-points, spin-polarised): 5.6 min on 16 vCPUs (Intel Xeon).", "r²SCAN single point with electric field gradients on a coarser k-mesh as a check, 3 runs (8 atoms, 1,764 k-points, spin-polarised): 84 to 99 s each on 16 vCPUs (Intel Xeon), summing to 4.6 min.", "r²SCAN search for the lowest filling of the orbitals with electric field gradients on a coarser k-mesh as a check (8 atoms, 1,764 k-points, spin-polarised): 1.8 min on 16 vCPUs (Intel Xeon).", "r²SCAN single point (8 atoms, 800 k-points, spin-polarised): 23 s on 16 vCPUs (AMD EPYC).", "Together these used 5.4 vCPU-hours."]}}